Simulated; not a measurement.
{"formula": "Eu3Mg5Si5", "space_group": "Pnma", "property": "Bader charges", "method": {"name": "r²SCAN, with Bader's analysis of the density", "program": "our DFT code", "known_error": "In our tests on over 100 crystals, our DFT code's and VASP's mean charges of an element differed by 0.01 e in the median, and by about 0.3 e at most, in perchlorates, where our DFT code's match a calculation with all the electrons."}, "notes": ["Sites are numbered by element in the order of the structure's list, and are given only where an element's atoms differ by 0.05 e or more.", "A Bader charge is not an oxidation state: in a salt it's usually smaller, and in an alloy it also counts how the atoms share the space.", "Our own script averages the atoms' charges, and gives any maximum of the density on a bond between two like atoms of a non-metal or metalloid to those atoms.", "Electrons between the atoms, as in an electride, count as an atom's unless the density has a maximum there.", "The remaining notes are on the crystal's structure and ground state.", "r²SCAN puts Eu's filled 4f levels too high, which narrows the gap of a compound of divalent Eu or closes it, and its volume can be 5% too small.", "r²SCAN can choose the wrong magnetic order in a metal."], "values": {"mean_charges_e": {"Eu": 1.23, "Mg": 1.5, "Si": -2.24}, "charges_of_unlike_sites_e": {"Eu1": 1.29, "Eu2": 1.26, "Eu3": 1.15, "Si1": -2.74, "Si2": -2.2, "Si3": -2.91, "Si4": -1.17, "Si5": -2.19}, "mean_basin_volumes_Å3": {"Eu": 21.6, "Mg": 7.1, "Si": 37.3}}, "structure": {"cell": {"a": 14.242, "b": 4.446, "c": 18.106}, "sites": [["Eu", "4c", 0.0885, 0.25, 0.1539], ["Eu", "4c", 0.2913, 0.25, 0.987], ["Eu", "4c", 0.3635, 0.25, 0.1924], ["Mg", "4c", 0.0218, 0.25, 0.4396], ["Mg", "4c", 0.0534, 0.25, 0.9571], ["Mg", "4c", 0.266, 0.25, 0.7728], ["Mg", "4c", 0.3362, 0.25, 0.3722], ["Mg", "4c", 0.4635, 0.25, 0.8117], ["Si", "4c", 0.0798, 0.25, 0.8099], ["Si", "4c", 0.092, 0.25, 0.5759], ["Si", "4c", 0.1495, 0.25, 0.3274], ["Si", "4c", 0.2537, 0.25, 0.6169], ["Si", "4c", 0.3661, 0.25, 0.5197]], "relaxed_in": "r²SCAN", "starting_structure": "a calculated one from the Materials Project"}, "ground_state": {"method": "r²SCAN", "program": "our DFT code", "energy_above_hull_meV_per_atom": 0, "magnetic_order": "ferromagnetic"}, "run_times": {"this_property": ["Our DFT code, r²SCAN single point with Bader charges (52 atoms, 108 k-points, spin-polarised): 8.4 min on 16 vCPUs (AMD EPYC)."]}}